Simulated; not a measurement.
{"formula": "Rb2PaI5Br", "space_group": "I4mm", "property": "magnetic ground state among collinear orders", "method": {"name": "r²SCAN+rVV10", "program": "dft", "known_error": "On compounds of Ce, Yb and the actinides in our tests, it told rightly whether a magnet has a net moment or is an antiferromagnet in 29 of 41, and gave moments to 30 of 43 that have no magnetic order. Its competing phases and elements may have used any of our builds. Put on one zero, their energies agreed within 0.13 meV per atom in nine of ten, but about one magnetic run in fifty ended in another state."}, "notes": ["The moments are spins alone, and a site's is that within a sphere whose radius is about 0.4 of its atom's shortest bond.", "The values with spin–orbit coupling rest on a further run, with no atom moved and the spins started along c. All the others leave it out.", "Few compounds of Pa have been made, so a missing competing phase is likelier than usual.", "A partly filled 5f shell has several states in r²SCAN, and a calculation can end in one that is up to 0.1 eV per atom above the lowest, with another gap and another ranking of the magnetic orders.", "The moments on protactinium are the spins alone, without the orbital moment, which opposes the spin and is usually as large or larger. The real moments on protactinium, and their order, may be quite different, or they may vanish.", "r²SCAN puts the filled 5f levels of protactinium too high and the empty ones too low, so the real gap may be much wider than r²SCAN's, as it was by 1.5 to 2 eV in our tests of three dioxides.", "With spin–orbit coupling a gap in r²SCAN+rVV10 is usually too narrow, so it needn't be nearer the real one than the gap without."], "caution": "Some of these results are doubtful; see the notes after them.", "values": {"magnetic_order": "antiferromagnetic", "kind_of_order_is_decided_in_this_method": true, "net_moment_μB_per_formula_unit": 0.0, "site_moments_μB": {"Pa": [0.98, -0.98]}, "with_spin_orbit": {"sizes_of_spin_moments_μB": {"Pa": 0.9}}, "without_it_on_the_same_k_points": {"sizes_of_spin_moments_μB": {"Pa": 0.98}}, "list_of_orders": [{"order": "the ground state's order (spins opposed in half of the Pa–Pa pairs at 8.18 Å)", "energy_meV_per_magnetic_atom": -0.6}, {"order": "spins opposed in all of the Pa–Pa pairs at 8.18 Å", "energy_meV_per_magnetic_atom": -0.6}, {"order": "parallel spins", "energy_meV_per_magnetic_atom": 0}, {"order": "no moments", "energy_meV_per_magnetic_atom": 604}]}, "structure": {"cell": {"a": 8.367, "c": 11.305}, "sites": [["Rb", "4b", 0, 0.5, 0], ["Pa", "2a", 0, 0, 0.2541], ["I", "2a", 0, 0, 0.9889], ["I", "8c", 0.2444, 0.2444, 0.7472], ["Br", "2a", 0, 0, 0.4987]], "relaxed_in": "r²SCAN+rVV10", "starting_structure": "a calculated one from the Alexandria database"}, "ground_state": {"method": "r²SCAN+rVV10", "program": "dft", "energy_above_hull_meV_per_atom": 25}, "notes_on_the_results": {"notes": ["By their coarse meshes of k-points, the list's energies can be several meV off.", "Spins are opposed in half of the Pa–Pa pairs at 8.18 Å and in all at 8.37 Å. The spins form alternating (110) layers, 5.9 Å apart. With its spins parallel, the net moment is 1.00 μB per formula unit, which counts the spin outside the spheres too. The spins lie 8.2 Å or more apart and hardly couple, so they would be paramagnetic at all but the lowest temperatures.", "This is the lowest state found from four collinear starts. The list's distances and energies, per Pa, are from rougher runs with fewer k-points, on the structure relaxed from parallel spins. With the full k-points, and relaxed only where that promised a gain, this state lies 0.6 meV per Pa below parallel spins. Relaxing this order promised next to no gain, so its structure is the one to which the parallel start relaxed. In the list, the state at +604 is a metal."]}}